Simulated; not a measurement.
{"formula": "TbFe3(BO3)4", "space_group": "R32", "property": "lattice thermal conductivity", "of": {"temperature_K": 300}, "method": {"name": "harmonic phonons by finite displacements in r²SCAN+U", "program": "Our DFT code for the forces and phonopy 4.13 for the interpolation, with our own scripts for the force constants and sums", "known_error": "In our tests of r²SCAN, 11 of 136 crystals with a measured structure had an imaginary mode, and in 7 crystals whose lowest mode was at 20i to 73i cm⁻¹, VASP's lay within 9 cm⁻¹ of it."}, "notes": ["Wavevectors q are in the reciprocal axes of the conventional cell.", "Our tests of these vibrations against measurement had no crystal with a partly filled 4f shell in the core.", "The remaining notes are on the crystal's structure and ground state.", "Tb is calculated as trivalent, with its 4f electrons held in the core, so their moment and levels are left out. Its PAW file is pslibrary's, regenerated with an added f projector that was set by agreement with VASP.", "Tb's filled 4f level can really lie above the anions' bands, and narrow the gap greatly.", "In our tests on oxides, the gap in r²SCAN with a U missed measured ones by 0.5 eV on average, and was about as often too wide as too narrow.", "r²SCAN+U can choose the wrong magnetic order, or give one to a crystal that really has none."], "structure": {"cell": {"a": 9.56, "c": 7.58}, "sites": [["Tb", "3a", 0, 0, 0], ["Fe", "9d", 0.4518, 0, 0], ["B", "3b", 0, 0, 0.5], ["B", "9e", 0.5504, 0, 0.5], ["O", "9e", 0.1438, 0, 0.5], ["O", "9e", 0.4069, 0, 0.5], ["O", "18f", 0.0231, 0.8133, 0.1812]], "relaxed_in": "r²SCAN+U (U = 2.5 eV on Fe)", "starting_structure": "a calculated one from the Materials Project"}, "values": {"conductivity_W_per_m_K": null}, "ground_state": {"method": "r²SCAN+U", "program": "our DFT code", "energy_above_hull_meV_per_atom": 19, "magnetic_order_without_4f_moments": "antiferromagnetic"}, "notes_on_the_results": {"notes": ["No conductivity was calculated, since the Boltzmann equation needs every phonon to be real.", "There are imaginary modes at 2 of the 5 wavevectors that were calculated. The lowest calculated mode is 45i cm⁻¹ at q = (1, 0, 0), a wave that triples the cell. It has 81% of its kinetic energy on O and 13% on Fe. O moves furthest. So the crystal would distort at 0 K, unless zero-point motion prevents it. Heat can make such a structure stable, which harmonic phonons can't show."]}, "run_times": {"this_property": ["Our DFT code, r²SCAN+U single point, 123 runs (spin-polarised): from 26 s (40 atoms, 4×4×4 k-mesh) to 88 s (120 atoms, 18 k-points) on 16 vCPUs (AMD EPYC), summing to 1.9 h.", "Our DFT code, PBEsol+U single point (40 atoms, 3×3×3 k-mesh, spin-polarised): 27 s on 4 vCPUs (AMD EPYC).", "Our DFT code, PBEsol+U single point (40 atoms, 108 k-points, spin-polarised): 41 s on 16 vCPUs (AMD EPYC).", "Our DFT code, PBEsol+U relaxation (40 atoms, 3×3×3 k-mesh, spin-polarised, 5 steps): 52 s on 16 vCPUs (AMD EPYC).", "Our DFT code, PBEsol+U single point with band energies, 2 runs (40 atoms, 108 k-points, spin-polarised): 63 s (bands at 28 k-points) and 78 s (bands at 43 k-points) on 16 vCPUs (AMD EPYC).", "Our DFT code, PBEsol+U DFPT permittivity and Born charges with their ground state (40 atoms, 50 k-points, 72-point k-mesh for the field's response in a reduced basis, spin-polarised): 12 min on 16 vCPUs (AMD EPYC).", "phonopy, phonon spectrum and thermal properties from given force constants (20 atoms): 4 s on 4 vCPUs (AMD EPYC).", "phonopy, phonon density of states from given force constants (20 atoms): 2 s on 4 vCPUs (AMD EPYC).", "Together these used 35 vCPU-hours."]}}